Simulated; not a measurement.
{"series": "A molecule breaks one of a surface atom's bonds (the etchant: HF; the surface: α-quartz SiO₂(10-10) with 7.6 vicinal silanols per nm²; the site: 1; the bond: to OH; the atom's end groups: (OH); the atom's bonds to the solid: 3)", "what_changes": "the proton's relay", "about": "These values are gathered from the members' own records, and the series may have further members that aren't given here. A pair of members is compared in the methods that have both. The methods disagree on it if two put it in opposite orders, each by more than any stated margin, and it's otherwise too close to tell if one is within that margin. Signs are counted likewise. A percentage is null where the mean size is within the margin. Agreement between methods doesn't show that they're right.", "quantities": [{"quantity": "the barrier from the lowest earlier minimum on the surface to the saddle, in eV", "methods_and_checks": ["Plane-wave PAW DFT on slabs in VASP 6.6.1, with no zero-point terms. A learned potential proposed the structures, r²SCAN+rVV10 converged them, and any other method is a single point on those. Where 17 saddles from the same search were set against experiments, mostly for small molecules on silicon and metals, r²SCAN+rVV10's energy from the gas was off by 0.38 eV on average (70% of their mean size), and too low in 16. Against seven measured activation energies of eliminations from silanes, halodisilanes and germanes in the gas, r²SCAN+rVV10 with zero-point terms was off by 0.18 eV on average (8%), and missed our mark on the changes between like reactions (0.28 eV off, or about 100% of their mean size). On those molecules ωB97M-V (7%) and CCSD(T) (5%) met our marks. The highest step of one atom's removal didn't predict the measured activation energies of eight whole etches of Si and SiO₂, and missed our mark. Three of those, all by halogens or their atoms, had a stage for which no path to a stable product was found, and the other five were off by 0.8 eV on average (about 80%). These checks, and any counts of repeated searches, are from calculations in our DFT code, another code. The quickest 26 of 28 steps that were searched afresh in both codes had the same sort of outcome, though in one a search found only a part of the path. Their r²SCAN+rVV10 barriers and other energies differed by a mean 0.018 eV (under 2%), and by at most 0.05 eV but for two reaction energies (0.13 and 0.28 eV), whose searches probably found different products. The other 2 weren't compared. RPBE has no dispersion term, so can put a state that dispersion binds, as it does a large adsorbed molecule, far too high. The methods' agreement is therefore also counted without it. A value “on a cluster” is a hybrid's on the slab, corrected to the named method on a cluster that is cut from it, and so isn't independent of that hybrid's."], "members": [{"member": "HF", "r²SCAN+rVV10": 0.94, "CCSD(T) on a cluster": 1.15, "HSE06-D3(BJ)": 1.11, "rev-vdW-DF2": 1.02, "RPBE": 1.52, "ωB97M-V on a cluster": 1.03}, {"member": "H₂O", "note": "Its own record lists a doubt. Its saddle is very loose, or another motion's.", "r²SCAN+rVV10": 1.18, "CCSD(T) on a cluster": 1.35, "HSE06-D3(BJ)": 1.32, "rev-vdW-DF2": 1.26, "RPBE": 1.49, "ωB97M-V on a cluster": 1.27}, {"member": "NH₃", "note": "Only a later part of the step has a saddle. In its adsorbed complex a proton is shared or has passed to a base."}, {"member": "a group of the surface", "note": "Its own record lists a doubt.", "r²SCAN+rVV10": 1.54, "CCSD(T) on a cluster": 1.8, "HSE06-D3(BJ)": 1.73, "rev-vdW-DF2": 1.75, "RPBE": 2.2, "ωB97M-V on a cluster": 1.7}, {"member": "none", "r²SCAN+rVV10": 1.21, "CCSD(T) on a cluster": 1.41, "HSE06-D3(BJ)": 1.34, "rev-vdW-DF2": 1.19, "RPBE": 1.43, "ωB97M-V on a cluster": 1.29}], "agreement": {"margin": 0.03, "all methods but CCSD(T) on a cluster and RPBE and ωB97M-V on a cluster": {"on_each_member's_sign": {"agree": 4, "disagree": 0}, "on_each_pair's_order": {"agree": 5, "disagree": 0, "too_close_to_tell": 1}}, "all methods": {"on_each_member's_sign": {"agree": 4, "disagree": 0}, "on_each_pair's_order": {"agree": 3, "disagree": 2, "too_close_to_tell": 1}}, "HSE06-D3(BJ) against r²SCAN+rVV10": {"on_each_member's_sign": {"agree": 4, "disagree": 0}, "on_each_pair's_order": {"agree": 5, "disagree": 0, "too_close_to_tell": 1}, "mean_difference": 0.158, "mean_absolute_difference_as_percent_of_the_mean_size": 12.9, "mean_absolute_difference_in_changes_between_members_as_percent_of_their_mean_size": 11.5}, "rev-vdW-DF2 against r²SCAN+rVV10": {"on_each_member's_sign": {"agree": 4, "disagree": 0}, "on_each_pair's_order": {"agree": 5, "disagree": 0, "too_close_to_tell": 1}, "mean_difference": 0.0875, "mean_absolute_difference_as_percent_of_the_mean_size": 8.0, "mean_absolute_difference_in_changes_between_members_as_percent_of_their_mean_size": 37.7}, "CCSD(T) on a cluster against r²SCAN+rVV10": {"on_each_member's_sign": {"agree": 4, "disagree": 0}, "on_each_pair's_order": {"agree": 5, "disagree": 0, "too_close_to_tell": 1}, "mean_difference": 0.21, "mean_absolute_difference_as_percent_of_the_mean_size": 17.2, "mean_absolute_difference_in_changes_between_members_as_percent_of_their_mean_size": 15.3}, "RPBE against r²SCAN+rVV10": {"on_each_member's_sign": {"agree": 4, "disagree": 0}, "on_each_pair's_order": {"agree": 3, "disagree": 1, "too_close_to_tell": 2}, "mean_difference": 0.443, "mean_absolute_difference_as_percent_of_the_mean_size": 36.3, "mean_absolute_difference_in_changes_between_members_as_percent_of_their_mean_size": 86.9}, "ωB97M-V on a cluster against r²SCAN+rVV10": {"on_each_member's_sign": {"agree": 4, "disagree": 0}, "on_each_pair's_order": {"agree": 5, "disagree": 0, "too_close_to_tell": 1}, "mean_difference": 0.105, "mean_absolute_difference_as_percent_of_the_mean_size": 8.6, "mean_absolute_difference_in_changes_between_members_as_percent_of_their_mean_size": 13.1}}}, {"quantity": "the largest rise on the whole way from the reactants to the products, any desorption included, in eV", "methods_and_checks": ["Plane-wave PAW DFT on slabs in VASP 6.6.1, with no zero-point terms. A learned potential proposed the structures, r²SCAN+rVV10 converged them, and any other method is a single point on those. Where 17 saddles from the same search were set against experiments, mostly for small molecules on silicon and metals, r²SCAN+rVV10's energy from the gas was off by 0.38 eV on average (70% of their mean size), and too low in 16. Against seven measured activation energies of eliminations from silanes, halodisilanes and germanes in the gas, r²SCAN+rVV10 with zero-point terms was off by 0.18 eV on average (8%), and missed our mark on the changes between like reactions (0.28 eV off, or about 100% of their mean size). On those molecules ωB97M-V (7%) and CCSD(T) (5%) met our marks. The highest step of one atom's removal didn't predict the measured activation energies of eight whole etches of Si and SiO₂, and missed our mark. Three of those, all by halogens or their atoms, had a stage for which no path to a stable product was found, and the other five were off by 0.8 eV on average (about 80%). These checks, and any counts of repeated searches, are from calculations in our DFT code, another code. The quickest 26 of 28 steps that were searched afresh in both codes had the same sort of outcome, though in one a search found only a part of the path. Their r²SCAN+rVV10 barriers and other energies differed by a mean 0.018 eV (under 2%), and by at most 0.05 eV but for two reaction energies (0.13 and 0.28 eV), whose searches probably found different products. The other 2 weren't compared. RPBE has no dispersion term, so can put a state that dispersion binds, as it does a large adsorbed molecule, far too high. The methods' agreement is therefore also counted without it. A value “on a cluster” is a hybrid's on the slab, corrected to the named method on a cluster that is cut from it, and so isn't independent of that hybrid's."], "members": [{"member": "HF", "note": "It includes the relay's own desorption. In r²SCAN+rVV10 its surface after the step lies 0.16 eV above the lowest product found, so a better way to the gas may need up to that much less.", "r²SCAN+rVV10": 1.2, "CCSD(T) on a cluster": 1.15, "HSE06-D3(BJ)": 1.17, "rev-vdW-DF2": 1.18, "RPBE": 1.52, "ωB97M-V on a cluster": 1.09}, {"member": "H₂O", "note": "Its own record lists a doubt. It includes the relay's own desorption. In r²SCAN+rVV10 its surface after the step lies 0.16 eV above the lowest product found, so a better way to the gas may need up to that much less.", "r²SCAN+rVV10": 1.5, "CCSD(T) on a cluster": 1.37, "HSE06-D3(BJ)": 1.4, "rev-vdW-DF2": 1.42, "RPBE": 1.49, "ωB97M-V on a cluster": 1.38}, {"member": "NH₃", "note": "Only a later part of the step has a saddle. In its adsorbed complex a proton is shared or has passed to a base."}, {"member": "a group of the surface", "note": "Its own record lists a doubt.", "r²SCAN+rVV10": 1.54, "CCSD(T) on a cluster": 1.8, "HSE06-D3(BJ)": 1.73, "rev-vdW-DF2": 1.75, "RPBE": 2.2, "ωB97M-V on a cluster": 1.7}, {"member": "none", "r²SCAN+rVV10": 1.21, "CCSD(T) on a cluster": 1.41, "HSE06-D3(BJ)": 1.34, "rev-vdW-DF2": 1.19, "RPBE": 1.43, "ωB97M-V on a cluster": 1.29}], "agreement": {"margin": 0.03, "all methods but CCSD(T) on a cluster and RPBE and ωB97M-V on a cluster": {"on_each_member's_sign": {"agree": 4, "disagree": 0}, "on_each_pair's_order": {"agree": 5, "disagree": 0, "too_close_to_tell": 1}}, "all methods": {"on_each_member's_sign": {"agree": 4, "disagree": 0}, "on_each_pair's_order": {"agree": 3, "disagree": 2, "too_close_to_tell": 1}}, "HSE06-D3(BJ) against r²SCAN+rVV10": {"on_each_member's_sign": {"agree": 4, "disagree": 0}, "on_each_pair's_order": {"agree": 5, "disagree": 0, "too_close_to_tell": 1}, "mean_difference": 0.0475, "mean_absolute_difference_as_percent_of_the_mean_size": 8.3, "mean_absolute_difference_in_changes_between_members_as_percent_of_their_mean_size": 78.6}, "rev-vdW-DF2 against r²SCAN+rVV10": {"on_each_member's_sign": {"agree": 4, "disagree": 0}, "on_each_pair's_order": {"agree": 5, "disagree": 0, "too_close_to_tell": 1}, "mean_difference": 0.0225, "mean_absolute_difference_as_percent_of_the_mean_size": 6.1, "mean_absolute_difference_in_changes_between_members_as_percent_of_their_mean_size": 66.4}, "CCSD(T) on a cluster against r²SCAN+rVV10": {"on_each_member's_sign": {"agree": 4, "disagree": 0}, "on_each_pair's_order": {"agree": 4, "disagree": 1, "too_close_to_tell": 1}, "mean_difference": 0.07, "mean_absolute_difference_as_percent_of_the_mean_size": 11.7, "mean_absolute_difference_in_changes_between_members_as_percent_of_their_mean_size": 108.4}, "RPBE against r²SCAN+rVV10": {"on_each_member's_sign": {"agree": 4, "disagree": 0}, "on_each_pair's_order": {"agree": 4, "disagree": 0, "too_close_to_tell": 2}, "mean_difference": 0.298, "mean_absolute_difference_as_percent_of_the_mean_size": 22.2, "mean_absolute_difference_in_changes_between_members_as_percent_of_their_mean_size": 161.1}, "ωB97M-V on a cluster against r²SCAN+rVV10": {"on_each_member's_sign": {"agree": 4, "disagree": 0}, "on_each_pair's_order": {"agree": 5, "disagree": 0, "too_close_to_tell": 1}, "mean_difference": 0.0025, "mean_absolute_difference_as_percent_of_the_mean_size": 8.6, "mean_absolute_difference_in_changes_between_members_as_percent_of_their_mean_size": 78.6}}}, {"quantity": "the saddle's energy from the gas, in eV", "methods_and_checks": ["Plane-wave PAW DFT on slabs in VASP 6.6.1, with no zero-point terms. A learned potential proposed the structures, r²SCAN+rVV10 converged them, and any other method is a single point on those. Where 17 saddles from the same search were set against experiments, mostly for small molecules on silicon and metals, r²SCAN+rVV10's energy from the gas was off by 0.38 eV on average (70% of their mean size), and too low in 16. Against seven measured activation energies of eliminations from silanes, halodisilanes and germanes in the gas, r²SCAN+rVV10 with zero-point terms was off by 0.18 eV on average (8%), and missed our mark on the changes between like reactions (0.28 eV off, or about 100% of their mean size). On those molecules ωB97M-V (7%) and CCSD(T) (5%) met our marks. The highest step of one atom's removal didn't predict the measured activation energies of eight whole etches of Si and SiO₂, and missed our mark. Three of those, all by halogens or their atoms, had a stage for which no path to a stable product was found, and the other five were off by 0.8 eV on average (about 80%). These checks, and any counts of repeated searches, are from calculations in our DFT code, another code. The quickest 26 of 28 steps that were searched afresh in both codes had the same sort of outcome, though in one a search found only a part of the path. Their r²SCAN+rVV10 barriers and other energies differed by a mean 0.018 eV (under 2%), and by at most 0.05 eV but for two reaction energies (0.13 and 0.28 eV), whose searches probably found different products. The other 2 weren't compared. RPBE has no dispersion term, so can put a state that dispersion binds, as it does a large adsorbed molecule, far too high. The methods' agreement is therefore also counted without it. A value “on a cluster” is a hybrid's on the slab, corrected to the named method on a cluster that is cut from it, and so isn't independent of that hybrid's."], "members": [{"member": "HF", "r²SCAN+rVV10": -0.23, "CCSD(T) on a cluster": 0.17, "HSE06-D3(BJ)": 0.0, "rev-vdW-DF2": -0.09, "RPBE": 0.85, "ωB97M-V on a cluster": -0.02}, {"member": "H₂O", "note": "Its own record lists a doubt. Its saddle is very loose, or another motion's.", "r²SCAN+rVV10": -0.29, "CCSD(T) on a cluster": 0.18, "HSE06-D3(BJ)": -0.02, "rev-vdW-DF2": -0.08, "RPBE": 0.9, "ωB97M-V on a cluster": 0.02}, {"member": "NH₃", "note": "Only a later part of the step has a saddle. In its adsorbed complex a proton is shared or has passed to a base."}, {"member": "a group of the surface", "note": "Its own record lists a doubt.", "r²SCAN+rVV10": 0.86, "CCSD(T) on a cluster": 1.2, "HSE06-D3(BJ)": 1.09, "rev-vdW-DF2": 1.12, "RPBE": 1.88, "ωB97M-V on a cluster": 1.08}, {"member": "none", "r²SCAN+rVV10": 0.52, "CCSD(T) on a cluster": 0.83, "HSE06-D3(BJ)": 0.69, "rev-vdW-DF2": 0.56, "RPBE": 1.11, "ωB97M-V on a cluster": 0.68}], "agreement": {"margin": 0.03, "all methods but CCSD(T) on a cluster and RPBE and ωB97M-V on a cluster": {"on_each_member's_sign": {"agree": 2, "disagree": 0, "too_close_to_tell": 2}, "on_each_pair's_order": {"agree": 5, "disagree": 0, "too_close_to_tell": 1}}, "all methods": {"on_each_member's_sign": {"agree": 2, "disagree": 2}, "on_each_pair's_order": {"agree": 5, "disagree": 1}}, "HSE06-D3(BJ) against r²SCAN+rVV10": {"on_each_member's_sign": {"agree": 2, "disagree": 0, "too_close_to_tell": 2}, "on_each_pair's_order": {"agree": 5, "disagree": 0, "too_close_to_tell": 1}, "mean_difference": 0.225, "mean_absolute_difference_as_percent_of_the_mean_size": 47.4, "mean_absolute_difference_in_changes_between_members_as_percent_of_their_mean_size": 7.1}, "rev-vdW-DF2 against r²SCAN+rVV10": {"on_each_member's_sign": {"agree": 4, "disagree": 0}, "on_each_pair's_order": {"agree": 5, "disagree": 0, "too_close_to_tell": 1}, "mean_difference": 0.163, "mean_absolute_difference_as_percent_of_the_mean_size": 34.2, "mean_absolute_difference_in_changes_between_members_as_percent_of_their_mean_size": 17.4}, "CCSD(T) on a cluster against r²SCAN+rVV10": {"on_each_member's_sign": {"agree": 2, "disagree": 2}, "on_each_pair's_order": {"agree": 5, "disagree": 0, "too_close_to_tell": 1}, "mean_difference": 0.38, "mean_absolute_difference_as_percent_of_the_mean_size": 80.0, "mean_absolute_difference_in_changes_between_members_as_percent_of_their_mean_size": 12.9}, "RPBE against r²SCAN+rVV10": {"on_each_member's_sign": {"agree": 2, "disagree": 2}, "on_each_pair's_order": {"agree": 5, "disagree": 1}, "mean_difference": 0.97, "mean_absolute_difference_as_percent_of_the_mean_size": 204.2, "mean_absolute_difference_in_changes_between_members_as_percent_of_their_mean_size": 44.3}, "ωB97M-V on a cluster against r²SCAN+rVV10": {"on_each_member's_sign": {"agree": 2, "disagree": 0, "too_close_to_tell": 2}, "on_each_pair's_order": {"agree": 5, "disagree": 1}, "mean_difference": 0.225, "mean_absolute_difference_as_percent_of_the_mean_size": 47.4, "mean_absolute_difference_in_changes_between_members_as_percent_of_their_mean_size": 11.0}}}, {"quantity": "the adsorption energy, in eV", "methods_and_checks": ["Plane-wave PAW DFT on slabs in VASP 6.6.1, with no zero-point terms. A learned potential proposed the structures, r²SCAN+rVV10 converged them, and any other method is a single point on those. Where 17 saddles from the same search were set against experiments, mostly for small molecules on silicon and metals, r²SCAN+rVV10's energy from the gas was off by 0.38 eV on average (70% of their mean size), and too low in 16. Against seven measured activation energies of eliminations from silanes, halodisilanes and germanes in the gas, r²SCAN+rVV10 with zero-point terms was off by 0.18 eV on average (8%), and missed our mark on the changes between like reactions (0.28 eV off, or about 100% of their mean size). On those molecules ωB97M-V (7%) and CCSD(T) (5%) met our marks. The highest step of one atom's removal didn't predict the measured activation energies of eight whole etches of Si and SiO₂, and missed our mark. Three of those, all by halogens or their atoms, had a stage for which no path to a stable product was found, and the other five were off by 0.8 eV on average (about 80%). These checks, and any counts of repeated searches, are from calculations in our DFT code, another code. The quickest 26 of 28 steps that were searched afresh in both codes had the same sort of outcome, though in one a search found only a part of the path. Their r²SCAN+rVV10 barriers and other energies differed by a mean 0.018 eV (under 2%), and by at most 0.05 eV but for two reaction energies (0.13 and 0.28 eV), whose searches probably found different products. The other 2 weren't compared. RPBE has no dispersion term, so can put a state that dispersion binds, as it does a large adsorbed molecule, far too high. The methods' agreement is therefore also counted without it. A value “on a cluster” is a hybrid's on the slab, corrected to the named method on a cluster that is cut from it, and so isn't independent of that hybrid's."], "members": [{"member": "HF", "r²SCAN+rVV10": -1.18, "CCSD(T) on a cluster": -0.99, "HSE06-D3(BJ)": -1.11, "rev-vdW-DF2": -1.1, "RPBE": -0.67, "ωB97M-V on a cluster": -1.05}, {"member": "H₂O", "note": "Its own record lists a doubt.", "r²SCAN+rVV10": -1.47, "CCSD(T) on a cluster": -1.17, "HSE06-D3(BJ)": -1.34, "rev-vdW-DF2": -1.35, "RPBE": -0.59, "ωB97M-V on a cluster": -1.25}, {"member": "NH₃", "note": "Its own record lists a doubt. Its path starts with one bond already parted, for which no saddle was located. In its adsorbed complex a proton is shared or has passed to a base.", "r²SCAN+rVV10": -1.83, "CCSD(T) on a cluster": -1.53, "HSE06-D3(BJ)": -1.72, "rev-vdW-DF2": -1.76, "RPBE": -0.97, "ωB97M-V on a cluster": -1.62}, {"member": "a group of the surface", "note": "Its own record lists a doubt.", "r²SCAN+rVV10": -0.68, "CCSD(T) on a cluster": -0.61, "HSE06-D3(BJ)": -0.64, "rev-vdW-DF2": -0.63, "RPBE": -0.32, "ωB97M-V on a cluster": -0.63}, {"member": "none", "r²SCAN+rVV10": -0.68, "CCSD(T) on a cluster": -0.58, "HSE06-D3(BJ)": -0.64, "rev-vdW-DF2": -0.63, "RPBE": -0.32, "ωB97M-V on a cluster": -0.61}], "agreement": {"margin": 0.03, "all methods but CCSD(T) on a cluster and RPBE and ωB97M-V on a cluster": {"on_each_member's_sign": {"agree": 5, "disagree": 0}, "on_each_pair's_order": {"agree": 9, "disagree": 0, "too_close_to_tell": 1}}, "all methods": {"on_each_member's_sign": {"agree": 5, "disagree": 0}, "on_each_pair's_order": {"agree": 8, "disagree": 1, "too_close_to_tell": 1}}, "HSE06-D3(BJ) against r²SCAN+rVV10": {"on_each_member's_sign": {"agree": 5, "disagree": 0}, "on_each_pair's_order": {"agree": 9, "disagree": 0, "too_close_to_tell": 1}, "mean_difference": 0.078, "mean_absolute_difference_as_percent_of_the_mean_size": 6.7, "mean_absolute_difference_in_changes_between_members_as_percent_of_their_mean_size": 8.1}, "rev-vdW-DF2 against r²SCAN+rVV10": {"on_each_member's_sign": {"agree": 5, "disagree": 0}, "on_each_pair's_order": {"agree": 9, "disagree": 0, "too_close_to_tell": 1}, "mean_difference": 0.074, "mean_absolute_difference_as_percent_of_the_mean_size": 6.3, "mean_absolute_difference_in_changes_between_members_as_percent_of_their_mean_size": 5.5}, "CCSD(T) on a cluster against r²SCAN+rVV10": {"on_each_member's_sign": {"agree": 5, "disagree": 0}, "on_each_pair's_order": {"agree": 9, "disagree": 0, "too_close_to_tell": 1}, "mean_difference": 0.192, "mean_absolute_difference_as_percent_of_the_mean_size": 16.4, "mean_absolute_difference_in_changes_between_members_as_percent_of_their_mean_size": 21.4}, "RPBE against r²SCAN+rVV10": {"on_each_member's_sign": {"agree": 5, "disagree": 0}, "on_each_pair's_order": {"agree": 8, "disagree": 1, "too_close_to_tell": 1}, "mean_difference": 0.594, "mean_absolute_difference_as_percent_of_the_mean_size": 50.9, "mean_absolute_difference_in_changes_between_members_as_percent_of_their_mean_size": 49.8}, "ωB97M-V on a cluster against r²SCAN+rVV10": {"on_each_member's_sign": {"agree": 5, "disagree": 0}, "on_each_pair's_order": {"agree": 9, "disagree": 0, "too_close_to_tell": 1}, "mean_difference": 0.136, "mean_absolute_difference_as_percent_of_the_mean_size": 11.6, "mean_absolute_difference_in_changes_between_members_as_percent_of_their_mean_size": 15.5}}}, {"quantity": "the reaction energy, in eV", "methods_and_checks": ["Plane-wave PAW DFT on slabs in VASP 6.6.1, with no zero-point terms. A learned potential proposed the structures, r²SCAN+rVV10 converged them, and any other method is a single point on those. Where 17 saddles from the same search were set against experiments, mostly for small molecules on silicon and metals, r²SCAN+rVV10's energy from the gas was off by 0.38 eV on average (70% of their mean size), and too low in 16. Against seven measured activation energies of eliminations from silanes, halodisilanes and germanes in the gas, r²SCAN+rVV10 with zero-point terms was off by 0.18 eV on average (8%), and missed our mark on the changes between like reactions (0.28 eV off, or about 100% of their mean size). On those molecules ωB97M-V (7%) and CCSD(T) (5%) met our marks. The highest step of one atom's removal didn't predict the measured activation energies of eight whole etches of Si and SiO₂, and missed our mark. Three of those, all by halogens or their atoms, had a stage for which no path to a stable product was found, and the other five were off by 0.8 eV on average (about 80%). These checks, and any counts of repeated searches, are from calculations in our DFT code, another code. The quickest 26 of 28 steps that were searched afresh in both codes had the same sort of outcome, though in one a search found only a part of the path. Their r²SCAN+rVV10 barriers and other energies differed by a mean 0.018 eV (under 2%), and by at most 0.05 eV but for two reaction energies (0.13 and 0.28 eV), whose searches probably found different products. The other 2 weren't compared. RPBE has no dispersion term, so can put a state that dispersion binds, as it does a large adsorbed molecule, far too high. The methods' agreement is therefore also counted without it. A value “on a cluster” is a hybrid's on the slab, corrected to the named method on a cluster that is cut from it, and so isn't independent of that hybrid's. A relay comes back unchanged, so it can't change this energy. Any differences here only show which forms of the surface and the product each case's search found."], "members": [{"member": "HF", "note": "It's to the lowest product found. The path's own is +0.03 eV in r²SCAN+rVV10. ", "r²SCAN+rVV10": -0.14, "HSE06-D3(BJ)": -0.1, "rev-vdW-DF2": -0.06, "RPBE": -0.16}, {"member": "H₂O", "note": "Its own record lists a doubt. It's to the lowest product found. The path's own is +0.03 eV in r²SCAN+rVV10. ", "r²SCAN+rVV10": -0.14, "HSE06-D3(BJ)": -0.1, "rev-vdW-DF2": -0.06, "RPBE": -0.16}, {"member": "NH₃", "note": "Its own record lists a doubt. In its adsorbed complex a proton is shared or has passed to a base. It's to the lowest product found. The path's own is +0.03 eV in r²SCAN+rVV10. ", "r²SCAN+rVV10": -0.14, "HSE06-D3(BJ)": -0.09, "rev-vdW-DF2": -0.07, "RPBE": -0.18}, {"member": "a group of the surface", "note": "Its own record lists a doubt. It's to the lowest product found. The path's own is -0.02 eV in r²SCAN+rVV10. ", "r²SCAN+rVV10": -0.14, "HSE06-D3(BJ)": -0.1, "rev-vdW-DF2": -0.06, "RPBE": -0.16}, {"member": "none", "note": "It's to the lowest product found. The path's own is +0.03 eV in r²SCAN+rVV10. ", "r²SCAN+rVV10": -0.13, "HSE06-D3(BJ)": -0.1, "rev-vdW-DF2": -0.06, "RPBE": -0.16}], "agreement": {"margin": 0.03, "all methods but RPBE": {"on_each_member's_sign": {"agree": 5, "disagree": 0}, "on_each_pair's_order": {"agree": 0, "disagree": 0, "too_close_to_tell": 10}}, "all methods": {"on_each_member's_sign": {"agree": 5, "disagree": 0}, "on_each_pair's_order": {"agree": 0, "disagree": 0, "too_close_to_tell": 10}}, "HSE06-D3(BJ) against r²SCAN+rVV10": {"on_each_member's_sign": {"agree": 5, "disagree": 0}, "on_each_pair's_order": {"agree": 0, "disagree": 0, "too_close_to_tell": 10}, "mean_difference": 0.04, "mean_absolute_difference_as_percent_of_the_mean_size": 29.0, "mean_absolute_difference_in_changes_between_members_as_percent_of_their_mean_size": null}, "rev-vdW-DF2 against r²SCAN+rVV10": {"on_each_member's_sign": {"agree": 5, "disagree": 0}, "on_each_pair's_order": {"agree": 0, "disagree": 0, "too_close_to_tell": 10}, "mean_difference": 0.076, "mean_absolute_difference_as_percent_of_the_mean_size": 55.1, "mean_absolute_difference_in_changes_between_members_as_percent_of_their_mean_size": null}, "RPBE against r²SCAN+rVV10": {"on_each_member's_sign": {"agree": 5, "disagree": 0}, "on_each_pair's_order": {"agree": 0, "disagree": 0, "too_close_to_tell": 10}, "mean_difference": -0.026, "mean_absolute_difference_as_percent_of_the_mean_size": 18.8, "mean_absolute_difference_in_changes_between_members_as_percent_of_their_mean_size": null}}}]}